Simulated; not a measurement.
{"formula": "Nb6WIn", "space_group": "Pm-3", "property": "relaxed structure and formation energy", "method": {"name": "r²SCAN", "program": "dft", "known_error": "On alloys and other crystals with few anions or none in our tests, it missed measured formation enthalpies by 0.05 eV per atom and volumes by 1.5% on average. Its competing phases and elements may have used any of our builds. Put on one zero, their energies agreed within 0.13 meV per atom in nine of ten, but about one magnetic run in fifty ended in another state."}, "notes": ["A learned potential took the relaxation's first steps, and DFT finished it. No distortion of lower symmetry was looked for, except any that an order of spins or orbitals brings, so the crystal may be unstable against one.", "The values with spin–orbit coupling rest on a further run, with no atom moved. All the others leave it out.", "The hull is built from a list of measured and predicted phases of these elements, in the same method. Most of those were relaxed by a learned potential and then loosely by DFT, which in a few left the potential's cell as it was.", "In our tests the cohesive energies of 22 transition metals missed by 0.4 eV per atom on average, and a compound carries its elements' errors in proportion.", "The states at the Fermi level are averaged over about 0.1 eV.", "The formation energy is relative to bcc Nb, bcc W and tetragonal In."], "structure": {"cell": {"a": 5.253}, "sites": [["Nb", "6f", 0.2404, 0, 0.5], ["W", "1a", 0, 0, 0], ["In", "1b", 0.5, 0.5, 0.5]], "relaxed_in": "r²SCAN", "before_relaxation": {"source": "a calculated one from the Alexandria database", "space_group": "Pm-3", "cell": {"a": 5.278}, "sites": [["Nb", "6f", 0.2418, 0, 0.5], ["W", "1a", 0, 0, 0], ["In", "1b", 0.5, 0.5, 0.5]]}}, "values": {"formation_energy_eV_per_atom": -0.052, "energy_above_hull_meV_per_atom": 5, "cohesive_energy_eV_per_atom": 6.17, "band_gap_eV": 0.0, "states_at_fermi_level_per_eV_per_atom": 0.63, "unenhanced_sommerfeld_coefficient_mJ_per_K2_per_mol_of_atoms": 1.5, "density_g_per_cm3": 9.81, "volume_Å3_per_atom": 18.12, "magnetic_order": "none", "formation_energy_with_spin_orbit_eV_per_atom": -0.052, "band_gap_with_spin_orbit_eV": 0.0, "states_at_fermi_level_with_spin_orbit_per_eV_per_atom": 0.64, "dimensions_of_bonding": 3, "is_polar": false, "nearest_neighbours_Å": {"Nb–Nb": 2.53, "Nb–W": 2.91, "Nb–In": 2.96}, "neighbours": {"Nb": "10 Nb (1 at 2.53, 1 at 2.73 and 8 at 3.22 Å), 2 W at 2.91 Å and 2 In at 2.96 Å", "W": "12 Nb at 2.91 Å [distorted icosahedron]", "In": "12 Nb at 2.96 Å [icosahedron]"}, "lowest_mixture_of_other_formulas": [{"formula": "Nb3In", "space_group": "P4/mmm", "share_of_atoms": 0.5, "formation_energy_eV_per_atom": -0.085, "structure_is_from": "Alexandria"}, {"formula": "NbW", "space_group": "Fd-3m", "share_of_atoms": 0.25, "formation_energy_eV_per_atom": -0.058, "structure_is_from": "OQMD"}, {"formula": "Nb", "share_of_atoms": 0.25}], "energy_above_that_mixture_meV_per_atom": 5}, "notes_on_the_results": {"notes": ["Another structure of this formula, one from Alexandria in space group P4/mmm, lies 18 meV per atom above the crystal.", "No lower state came from starting with parallel or opposed spins."]}, "run_times": {"relaxation_and_ground_state": ["The learned potential PET-MAD, first guess at the structure, which DFT may not use (8 atoms): 13 s on 4 vCPUs (AMD EPYC).", "r²SCAN single point, 9 runs (8 atoms): from 7 s (54 k-points, spin-polarised) to 22 s (250 k-points, spin-polarised, light settings) on 4 vCPUs (AMD EPYC), summing to 2.0 min.", "r²SCAN single point (16 atoms, 5×5×5 k-mesh, spin-polarised, light settings): 9 s on 16 vCPUs (AMD EPYC).", "r²SCAN relaxation (8 atoms, 250 k-points, 5 steps): 11 s on 4 vCPUs (AMD EPYC).", "r²SCAN single point with band energies (8 atoms, 432 k-points, bands at 100 k-points): 15 s on 4 vCPUs (AMD EPYC).", "r²SCAN single point with density of states (8 atoms, 128 k-points, 1,024-point k-mesh for the density of states): 12 s on 4 vCPUs (AMD EPYC).", "r²SCAN+SOC single point with density of states (8 atoms, 128 k-points, 1,024-point k-mesh for the density of states): 13 s on 16 vCPUs (AMD EPYC).", "Together these used 17 vCPU-minutes."]}}